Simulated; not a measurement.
{"formula": "V6Mn5Fe", "space_group": "Immm", "property": "magnetic ground state among collinear orders", "method": {"name": "r²SCAN", "program": "dft", "known_error": "On metals of V to Ni other than oxides and halides in our tests, it told rightly whether a magnet has a net moment or is an antiferromagnet in 82 of 96, made strong magnets' net moments 14% too large on average, and gave moments to 13 of 22 that have no magnetic order. Its competing phases and elements may have used any of our builds. Put on one zero, their energies agreed within 0.13 meV per atom in nine of ten, but about one magnetic run in fifty ended in another state."}, "notes": ["The moments are spins alone, and a site's is that within a sphere whose radius is about 0.4 of its atom's shortest bond.", "A label such as V1 counts that element's sites, in the structure's order.", "Moments that are too large can reverse the polarisation's sign, as they do in iron.", "r²SCAN puts the magnetic metals Cr, Fe and Co too low in energy beside many of their compounds, so one that has been made can seem unstable, most of all where that element is among its competing phases.", "In our tests r²SCAN made most magnetic metals' net moments too large, a few by over half. A weak moment can be several times too large, and even a large one may not be real.", "r²SCAN's large moments on V made several metals' volumes over 5% too large in our tests."], "caution": "Some of these results are doubtful; see the notes after them.", "values": {"magnetic_order": "ferrimagnetic", "kind_of_order_is_decided_in_this_method": true, "net_moment_μB_per_formula_unit": 1.91, "magnetisation_T": 0.14, "site_moments_μB": {"V1": -1.94, "V2": -1.97, "Mn1": 2.76, "Mn2": 2.78, "Mn3": 2.76, "Fe": 2.6}, "spin_polarisation_at_fermi_level_percent": -1, "list_of_orders": [{"order": "the ground state's order (spins opposed in all of the Fe–V2 pairs at 2.57 Å, all of the Mn1–V2 pairs at 2.58 Å, all of the Mn3–V2 pairs at 2.58 Å and all of the Mn2–V1 pairs at 2.58 Å)", "energy_meV_per_magnetic_atom": 0}, {"order": "spins opposed in all of the Fe–V2 pairs at 2.57 Å, all of the Mn1–V2 pairs at 2.58 Å, 2/3 of the Mn3–V2 pairs at 2.58 Å and all of the Mn2–V1 pairs at 2.58 Å (1.4 to 1.8 μB on V)", "energy_meV_per_magnetic_atom": 170}, {"order": "spins opposed in none of the Fe–V2 pairs at 2.57 Å, all of the Mn1–V2 pairs at 2.58 Å, 2/3 of the Mn3–V2 pairs at 2.58 Å and all of the Mn2–V1 pairs at 2.58 Å (1.2 to 1.6 μB on V and 0.6 μB on Fe)", "energy_meV_per_magnetic_atom": 221}]}, "structure": {"cell": {"a": 4.221, "b": 5.961, "c": 12.664}, "sites": [["V", "4g", 0, 0.2517, 0], ["V", "8l", 0, 0.2491, 0.3341], ["Mn", "2b", 0, 0.5, 0.5], ["Mn", "4i", 0, 0, 0.1661], ["Mn", "4j", 0.5, 0, 0.3325], ["Fe", "2c", 0.5, 0.5, 0]], "relaxed_in": "r²SCAN", "starting_structure": "a calculated one from the Alexandria database"}, "ground_state": {"method": "r²SCAN", "program": "dft", "energy_above_hull_meV_per_atom": 3}, "notes_on_the_results": {"notes": ["By their coarse meshes of k-points, the list's energies can be several meV off.", "The polarisation is averaged over about 0.1 eV, and is negative since it favours the minority spin.", "Spins are opposed in all of the Fe–V2 pairs at 2.57 Å and in all of the Fe–V1 pairs at 2.58 Å.", "This is the lowest state found from 64 collinear starts. The list's distances and energies, per V or Mn or Fe atom, are from rougher runs with fewer k-points, on the structure relaxed from parallel spins. Some spins of a parallel start turned over by themselves, so there is no relaxed parallel state to compare with. The list leaves out further states, from +237 up."]}}